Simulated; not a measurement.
{"subject": "A step of wet etching: the Si–H bond of Si(CH₃)₃–H, attacked in water by peracetic acid, as an oxidant, with 3 further water molecules", "context": "The cluster is a free molecule that stands for one site of hydrogen-rich SiC or SiCO, with no lattice to hold it. The etchant is met in mixtures of HF, H₂O₂ and acetic acid. Clusters and etchants are crossed systematically, so this needn't be a workable etch, and one step's rate isn't a film's etch rate.", "cluster_smiles": "C[Si:1](C)(C)[H:2]", "etchant_smiles": "[OH:3][O:4]C(C)=O", "numbered_atoms": "1 is the centre, 2 leaves it, and 3 or an atom like it attacks, and parts from 4. Protons on N, O, S and halogens are free to move, so the names are of the starting forms.", "total_charge": 0, "method": {"search": "A learned potential (OrbMol-v2), with a correction for the solvent that we fitted to DFT, searched at random for the complexes, intermediates and saddles, with protons passing directly or by way of the other molecules. It kept only paths on which the named etchant breaks the named bond, though a water may bind the centre too, and which leave the cluster's other bonds whole. So an attack by another of the molecules, on another bond or on a capping group may be faster. Most of that search ran on a quicker network that we taught to copy the potential, which then refined the lowest. All structures are closed shells, so no path by way of radicals, or of the solid's own electrons and holes, was searched.", "structures_and_vibrations": "B3LYP-D4 in PySCF, in a C-PCM continuum of water with SMD's radii (but at least 2 Å for metals), then converged the lowest candidates, followed each saddle downhill to both its ends by relaxations in short steps, and gave the vibrations, by differences of its forces. Its basis is def2-SVP on H to F, and def2-TZVP on heavier atoms without the main groups' f functions, with diffuse functions on N, chalcogens and halogens. Every structure, vibration and energy here is from DFT or beyond. ", "energies": "Final energies are single points by PySCF, in the def2-TZVPD basis with density fitting, in SMD's continuum of water at 25 °C, with SMD18's radii for Br and I and at least 2 Å for each metal. Elements past Kr have def2's scalar-relativistic core potentials, and there is no other relativity, no spin–orbit coupling and no counterpoise correction. The second continuum is C-PCM, with 1.2 times the van der Waals radii (1.32 Å for H, and at least 2.4 Å for metals) and no surface tensions. The values in a vacuum are on the same structures. There most ions with two or more negative charges don't bind their last electrons, which only the basis holds in. CCSD(T) is a composite estimate of its basis limit in a vacuum, with ωB97M-V's solvation energy added: Hartree–Fock in quadruple zeta, MP2's correlation extrapolated from triple and quadruple zeta (both by PySCF), and Psi4's DLPNO-CCSD(T) less its local MP2 in triple zeta, with its normal cut-offs, but for a tight one on pairs and looser ones on triples. The bases are jun-cc-pV(n+d)Z for H, B to F and Al to Cl, cc-pwCVnZ for the d block, and aug-cc-pwCVnZ less its highest diffuse shell for the heavier p block, with core potentials from Cu on. The d block's outer cores and the heavier p block's d shells are correlated, and other cores are frozen. On 14 small reactions of ours, the local approximation was 0.014 eV (0.6% of their mean size) from canonical CCSD(T) on average, and at most 0.04 eV (3%), and bound every complex a little too weakly.", "charges_and_bond_orders": "Charges, Wiberg's bond orders (both in intrinsic atomic orbitals) and frontier levels are ωB97M-V's in SMD. Atoms are numbered by their lines in that point's own structure, and angles are in degrees.", "free_energies": "A free energy adds to each method's energy the zero-point and thermal terms of a rigid rotor and harmonic oscillator, with Grimme's free-rotor entropy for soft modes, at 1 mol/L. Each state is the lowest arrangement that was found for it, with no symmetry number or entropy of conformers, so values are for one bond. Changes of conformer and of hydrogen bonds, the moves of protons away from an intermediate's centre or within the reactants' and products' complexes, and a metal's uptake of water are all taken to be fast.", "barriers_and_rates": "The barrier is the largest rise in free energy along the path, from the separate reactants, their complex, or any intermediate that is reached before that rise's top. B3LYP-D4, with estimated thermal terms, judges which minima off the path are so reached. But where such a minimum seemed deep enough to raise the barrier, and its way in lay within about 30 kJ/mol of that top, ωB97M-V at 25 °C settles it for all methods. Every method's barrier is along the path that is lowest by ωB97M-V, which needn't be its own lowest. Rates are Eyring's, with no tunnelling or recrossing. The continuum is that of pure water at 25 °C at every temperature, which is a rough stand-in for a hot or concentrated bath, and its own entropy is counted in the energy. Bringing molecules together costs a gas's entropy here, so a barrier from the separate reactants probably grows too fast with temperature, by roughly 15 kJ/mol in 100 K, and these rates give no reliable activation energy."}, "known_errors": "These calculations missed their check against measurements, in every method. On 31 measured rates of molecules in water, ωB97M-V's barriers are 13 kJ/mol (17%) off on average, which is over a hundredfold in rate. It orders 49 of 53 clearly different pairs of molecules' rates rightly, but its differences are about as far off as the measured ones are large. Against 19 etch rates of Si, Ge and their compounds, each taken as one site's barrier, it's 27 kJ/mol (30%) off, and orders only 16 of 21 clear pairs rightly, so it doesn't predict selectivities. Its 22 activation energies are 30 kJ/mol (51%) too low on average. No molecule tested an oxidation, fluoride's attack on Si, or any bond of Si or Ge but Si–O, and nothing tested HfO₂, ZrO₂, a low-k film or any III–V compound but AlN. For Si–Si and Si–H bonds, ωB97M-V's barriers are 4 kJ/mol (5%) off on average against five etch rates of silicon, in baths with no oxidant. In our oxidations by peroxides, ωB97M-V is on average 14 kJ/mol (about 12% of the barrier) above CCSD(T) at 100 highest saddles whose O–O is over 1.7 Å, by up to 49, but on average level with it at 292 shorter ones. So a barrier with a long O–O is probably too high, and its choice between two mechanisms with unlike O–O lengths is unreliable. The products' complex is the lowest oxidised form that was found, which may lie further steps beyond the last saddle. In our own tests, three new searches in place of the one, with an earlier and less thorough way of following them up, moved 102 barriers by 4 kJ/mol (6%) on average, 13 of them by over 10, and by at most 26. Converging and vibrating the structures again in a triple-zeta basis on every atom moved 21 smaller cases' barriers by 1.2 kJ/mol (1.4%) on average, and by at most 4. The forces leave out the grid's response. Adding it, on a finer grid, moved 34 structures' free energies by 0.3 kJ/mol on average (0.4% of a typical barrier), and by at most 3.", "separate_reactants": {"about": "The zero of every level is the cluster alone at 1 mol/L, and the etchant together with its waters at 1 mol/L, each in the continuum.", "cluster": {"centre": "Si2", "centre's_charge": 1.24, "centre's_neighbours": [{"atoms": "Si2–H8", "group": "H, which leaves", "length_ang": 1.496, "bond_order": 0.91, "charge": -0.2}, {"atoms": "Si2–C1", "group": "CH₃", "length_ang": 1.874, "bond_order": 0.87, "charge": -0.89, "angle_from_the_leaving_atom": 108}, {"atoms": "Si2–C3", "group": "CH₃", "length_ang": 1.875, "bond_order": 0.87, "charge": -0.89, "angle_from_the_leaving_atom": 108}, {"atoms": "Si2–C4", "group": "CH₃", "length_ang": 1.875, "bond_order": 0.87, "charge": -0.89, "angle_from_the_leaving_atom": 108}], "highest_filled_eV": -10.604, "lowest_empty_eV": 1.305}, "etchant_with_its_waters": {"molecules": "C₂H₄O₃ + 3 H₂O", "highest_filled_eV": -11.032}}, "mechanism": "oxidation in one step", "lowest_path_found": [{"point": "the reactants' complex", "molecules": "C₂H₄O₃ + SiC₃H₁₀ + 3 H₂O", "free_energy_at_25_C_kJ_per_mol": {"ωB97M-V": 21.5, "PBE0-D3(BJ)": 20.9, "r²SCAN-D4": 21.8, "LC-ωPBE-D3(BJ)": 21.2, "ωB97M-V in C-PCM": 34.0}, "energy_without_thermal_terms_by_ωB97M-V_kJ_per_mol": -27.1, "centre": "Si2", "centre's_charge": 1.23, "centre's_neighbours": [{"atoms": "Si2–H5", "group": "H, which leaves", "length_ang": 1.497, "bond_order": 0.91, "charge": -0.19}, {"atoms": "Si2–C1", "group": "CH₃", "length_ang": 1.875, "bond_order": 0.86, "charge": -0.89, "angle_from_the_leaving_atom": 108}, {"atoms": "Si2–C3", "group": "CH₃", "length_ang": 1.873, "bond_order": 0.86, "charge": -0.89, "angle_from_the_leaving_atom": 109}, {"atoms": "Si2–C4", "group": "CH₃", "length_ang": 1.874, "bond_order": 0.87, "charge": -0.89, "angle_from_the_leaving_atom": 108}], "imaginary_modes_counted_as_real_per_cm": ["26i"]}, {"point": "saddle 1", "what": "Between the two ends of its descents, Si2–O6 forms, H5–O6 forms, Si2–H5 breaks, O6–O7 breaks, H23 moves from O6 to O11 and H27 moves from O11 to O7.", "unstable_mode_per_cm": "736i", "that_mode_mostly_changes": ["H5–O6", "Si2–H5", "O6–O7"], "free_energy_at_25_C_kJ_per_mol": {"ωB97M-V": 128.0, "PBE0-D3(BJ)": 99.9, "r²SCAN-D4": 66.8, "LC-ωPBE-D3(BJ)": 146.7, "ωB97M-V in C-PCM": 135.4}, "energy_without_thermal_terms_by_ωB97M-V_kJ_per_mol": 87.3, "centre": "Si2", "centre's_charge": 1.3, "centre's_neighbours": [{"atoms": "Si2–H5", "group": "H, which leaves", "length_ang": 1.578, "bond_order": 0.62, "charge": -0.08}, {"atoms": "Si2–C1", "group": "CH₃", "length_ang": 1.865, "bond_order": 0.88, "charge": -0.89, "angle_from_the_leaving_atom": 104}, {"atoms": "Si2–C3", "group": "CH₃", "length_ang": 1.863, "bond_order": 0.88, "charge": -0.89, "angle_from_the_leaving_atom": 106}, {"atoms": "Si2–C4", "group": "CH₃", "length_ang": 1.864, "bond_order": 0.88, "charge": -0.89, "angle_from_the_leaving_atom": 106}, {"atoms": "Si2–O6", "group": "OH(O)", "length_ang": 2.983, "bond_order": 0.09, "charge": -0.43, "hydrogen_bonds_accepted": 0, "angle_from_the_leaving_atom": 8}], "other_changing_bonds": [{"atoms": "H5–O6", "length_ang": 1.44, "bond_order": 0.26}, {"atoms": "O6–O7", "length_ang": 1.741, "bond_order": 0.62}]}, {"point": "the products' complex", "molecules": "SiC₃H₁₀O + C₂H₄O₂ + 3 H₂O", "free_energy_at_25_C_kJ_per_mol": {"ωB97M-V": -423.2, "PBE0-D3(BJ)": -421.0, "r²SCAN-D4": -418.1, "LC-ωPBE-D3(BJ)": -425.6, "ωB97M-V in C-PCM": -420.8}, "energy_without_thermal_terms_by_ωB97M-V_kJ_per_mol": -478.0, "centre": "Si2", "centre's_charge": 1.59, "centre's_neighbours": [{"atoms": "Si2–H5", "group": "H(O), which leaves", "length_ang": 2.32, "bond_order": 0, "charge": 0.38}, {"atoms": "Si2–C1", "group": "CH₃", "length_ang": 1.861, "bond_order": 0.84, "charge": -0.91}, {"atoms": "Si2–C3", "group": "CH₃", "length_ang": 1.865, "bond_order": 0.83, "charge": -0.92}, {"atoms": "Si2–C4", "group": "CH₃", "length_ang": 1.866, "bond_order": 0.83, "charge": -0.92}, {"atoms": "Si2–O6", "group": "OH", "length_ang": 1.686, "bond_order": 0.7, "charge": -0.86, "hydrogen_bonds_accepted": 2}], "imaginary_modes_counted_as_real_per_cm": ["8i"]}], "barrier": {"at_25_C_kJ_per_mol": {"ωB97M-V": 128.0, "PBE0-D3(BJ)": 99.9, "r²SCAN-D4": 66.8, "LC-ωPBE-D3(BJ)": 146.7, "ωB97M-V in C-PCM": 135.4}, "range_over_the_methods_kJ_per_mol": 79.9, "that_range_as_percent_of_ωB97M-V's_barrier": 62, "by_ωB97M-V_it_runs": "from the separate reactants to saddle 1", "its_parts_by_ωB97M-V_kJ_per_mol": {"energy_in_a_vacuum": 98.3, "the_continuum": -11.0, "zero_point_energy": -4.9, "thermal_enthalpy": 3.4, "minus_T_times_entropy": 42.3}, "the_same_rise_by_the_structures'_B3LYP-D4_kJ_per_mol": 89.7}, "rates": [{"celsius": 25, "barrier_by_ωB97M-V_kJ_per_mol": 128.0, "log10_of_the_rate_per_second_with_1_mol_per_L_of_etchant": {"ωB97M-V": -9.6, "PBE0-D3(BJ)": -4.7, "r²SCAN-D4": 1.1, "LC-ωPBE-D3(BJ)": -12.9, "ωB97M-V in C-PCM": -10.9}, "log10_of_the_dilute_rate_constant_from_the_separate_reactants_by_ωB97M-V_L_per_mol_s": -9.6}, {"celsius": 80, "barrier_by_ωB97M-V_kJ_per_mol": 136.6, "log10_of_the_rate_per_second_with_1_mol_per_L_of_etchant": {"ωB97M-V": -7.3, "PBE0-D3(BJ)": -3.2, "r²SCAN-D4": 1.7, "LC-ωPBE-D3(BJ)": -10.1, "ωB97M-V in C-PCM": -8.4}}], "net_reaction": {"about": "That bond's reaction with the neutral reagent, between separate molecules in the continuum with no explicit water, each at 1 mol/L but for water, which is pure. The path's own products may differ from these, as by taking up water. Against eight measured equilibria, ωB97M-V's net reactions are 28 kJ/mol (109%) too favourable for the four in which HF replaces a borate's OH, and 6 (47%) off on average for the rest.", "smiles": "CC(=O)OO + C[SiH](C)C >> CC(=O)O + C[Si](C)(C)O", "free_energy_at_25_C_kJ_per_mol": {"ωB97M-V": -439.3, "PBE0-D3(BJ)": -429.4, "r²SCAN-D4": -425.7, "LC-ωPBE-D3(BJ)": -440.6, "CCSD(T)": -447.2, "ωB97M-V in C-PCM": -434.0}, "energy_without_thermal_terms_by_ωB97M-V_kJ_per_mol": -446.5}, "starts_in_the_search": 7736, "doubts": ["Some of these results are doubtful; see the notes after them."], "series": ["Si–H, with H or CH₃ on the centre, in which what changes is the number of CH₃ groups on the centre", "Si(CH₃)₃–H with each etchant"], "structures_ang": {"the separate cluster": ["C -0.802 -1.274 -0.955", "Si 0.123 0.254 -0.388", "C -0.971 1.323 0.696", "C 1.690 -0.223 0.523", "H -1.103 -1.887 -0.088", "H -1.715 -1.003 -1.512", "H -0.175 -1.900 -1.612", "H 0.505 1.048 -1.597", "H -1.276 0.770 1.601", "H -1.886 1.628 0.161", "H -0.444 2.236 1.018", "H 2.350 -0.835 -0.114", "H 2.254 0.670 0.840", "H 1.449 -0.810 1.425"], "the reactants' complex": ["C -0.651 -1.578 -1.744", "Si -2.048 -0.437 -1.233", "C -2.068 -0.225 0.628", "C -1.916 1.228 -2.081", "H -3.337 -1.073 -1.652", "O 2.791 -0.245 1.146", "O 2.771 -0.014 -0.264", "C 1.985 1.025 -0.627", "C 2.084 1.267 -2.101", "O 1.304 1.659 0.153", "O 1.061 -2.168 1.487", "O 0.587 1.532 2.871", "O -0.187 -0.997 3.586", "H -0.772 -2.573 -1.284", "H -0.619 -1.712 -2.838", "H 0.323 -1.173 -1.425", "H -2.170 -1.195 1.141", "H -2.900 0.423 0.949", "H -1.127 0.238 0.965", "H -1.014 1.763 -1.742", "H -1.856 1.117 -3.176", "H -2.791 1.859 -1.848", "H 2.122 -1.006 1.249", "H 2.494 2.278 -2.254", "H 2.721 0.527 -2.599", "H 1.070 1.242 -2.525", "H 0.455 -2.206 0.731", "H 0.521 -1.809 2.241", "H 1.332 1.833 3.412", "H 0.933 1.505 1.952", "H 0.058 -0.064 3.361", "H -1.154 -1.024 3.521"], "saddle 1": ["C -1.510 2.373 -2.308", "Si -1.529 1.567 -0.626", "C -1.758 2.787 0.763", "C -2.699 0.120 -0.529", "H -0.074 0.979 -0.458", "O 1.171 0.541 0.118", "O 2.683 0.023 0.807", "C 3.191 -1.004 0.185", "C 4.553 -1.398 0.718", "O 2.657 -1.619 -0.741", "O -0.163 -0.403 2.184", "O -0.976 -2.755 1.117", "O 0.070 -2.297 -1.366", "H -2.497 2.824 -2.509", "H -0.752 3.171 -2.361", "H -1.301 1.637 -3.101", "H -2.755 3.253 0.684", "H -1.687 2.291 1.744", "H -1.002 3.587 0.718", "H -3.735 0.480 -0.653", "H -2.493 -0.612 -1.325", "H -2.624 -0.389 0.444", "H 0.668 0.197 0.932", "H 4.494 -2.438 1.075", "H 4.891 -0.743 1.530", "H 5.271 -1.362 -0.115", "H 0.434 -0.598 2.923", "H -0.485 -1.288 1.865", "H -0.656 -2.620 0.188", "H -1.942 -2.802 1.047", "H -0.406 -1.569 -1.793", "H 0.961 -1.932 -1.155"], "the products' complex": ["C -0.508 2.797 -1.684", "Si -1.066 1.653 -0.326", "C -1.493 2.581 1.234", "C -2.488 0.569 -0.862", "H 0.163 -0.057 0.648", "O 0.265 0.661 -0.029", "O 0.027 -3.083 0.307", "C -0.209 -2.548 1.485", "C -0.706 -3.528 2.508", "O -0.045 -1.350 1.731", "O 0.892 -1.533 -1.569", "O 2.928 1.245 -0.236", "O 3.618 -1.135 -1.419", "H -1.314 3.498 -1.956", "H -0.229 2.231 -2.587", "H 0.365 3.390 -1.365", "H -0.647 3.206 1.568", "H -2.361 3.241 1.069", "H -1.748 1.885 2.050", "H -2.231 0.003 -1.772", "H -3.384 1.175 -1.078", "H -2.749 -0.153 -0.071", "H 0.380 -2.421 -0.395", "H -0.815 -3.045 3.486", "H -0.010 -4.377 2.577", "H -1.679 -3.926 2.178", "H 4.066 -1.680 -0.755", "H 1.881 -1.514 -1.558", "H 0.643 -0.646 -1.222", "H 3.032 2.011 -0.821", "H 1.951 1.109 -0.160", "H 3.470 -0.260 -0.977"]}, "notes_on_the_results": {"doubts": ["The structures' own method gives a barrier 38 kJ/mol lower, so ωB97M-V's own saddle may lie elsewhere."]}, "run_times": ["search by a learned potential (OrbMol-v2) plus a model of solvation (32 atoms): 823 s on 32 vCPUs (Intel Xeon).", "convergence of saddles, with the descents to their ends, by B3LYP-D4 in C-PCM water, in PySCF (32 atoms): 1,295 s on 8 vCPUs (Intel Xeon).", "relaxation of the lowest candidates by B3LYP-D4 in C-PCM water, in PySCF, 2 runs (32 atoms): 455 to 494 s each on 8 vCPUs (AMD EPYC, Intel Xeon).", "vibrations by B3LYP-D4 in C-PCM water, in PySCF, 3 runs (32 atoms): 681 to 887 s each on 32 vCPUs (AMD EPYC).", "search by a learned potential (OrbMol-v2) plus a model of solvation, 3 runs (14 to 18 atoms): 20 to 634 s each on 16 vCPUs (AMD EPYC, Intel Xeon).", "relaxation of the lowest candidates by B3LYP-D4 in C-PCM water, in PySCF, 5 runs (8 to 18 atoms): 22 to 246 s each on 4 vCPUs (AMD EPYC).", "vibrations by B3LYP-D4 in C-PCM water, in PySCF, 4 runs (8 to 15 atoms): 50 to 264 s each on 4 vCPUs (AMD EPYC).", "vibrations by B3LYP-D4 in C-PCM water, in PySCF (18 atoms): 214 s on 16 vCPUs (AMD EPYC).", "search by a learned potential (OrbMol-v2) plus a model of solvation, 2 runs (8 to 9 atoms): 22 to 279 s each on 4 vCPUs (AMD EPYC).", "def2-TZVPD single points in PySCF, in four functionals in SMD water, and in ωB97M-V also in C-PCM and a vacuum, 3 runs (32 atoms): 650 to 822 s each on 8 vCPUs (AMD EPYC, Intel Xeon).", "def2-TZVPD single points in PySCF, in four functionals in SMD water, and in ωB97M-V also in C-PCM and a vacuum, 5 runs (8 to 18 atoms): 44 to 325 s each on 4 vCPUs (AMD EPYC)."]}